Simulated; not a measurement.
{"formula": "LaPd5Ge2", "space_group": "Immm", "property": "plasma frequency and Fermi velocity", "method": {"name": "r²SCAN", "program": "The DFT code and BoltzTraP2 26.3.1", "known_error": "In our tests on 28 metals, its plasma frequencies missed the measured ones by 13% in the median and were mostly too high, most of all in the magnets Fe and FeSn, at 1.7 and 2.6 times the measured."}, "notes": ["BoltzTraP2 interpolated the bands from 1976 irreducible k-points. The sums over the Fermi surface are at 300 K, without spin–orbit coupling. The plasma frequency is Drude's, unscreened. All electrons are taken to have one mean free path λ, which isn't calculated. Correlations that make electrons heavier are left out."], "values": {"plasma_frequency_eV": 3.34, "rms_fermi_velocity_1e5_m_per_s": 4.56, "resistivity_times_mean_free_path_1e-16_ohm_m2": 21.3, "lowest_plasma_frequency_eV": 3.0, "highest_plasma_frequency_eV": 3.6, "resistivity_times_mean_free_path_along_best_axis_1e-16_ohm_m2": 19.2, "resistivity_times_mean_free_path_along_worst_axis_1e-16_ohm_m2": 25.2}, "structure": {"cell": {"a": 3.995, "b": 7.178, "c": 9.877}, "sites": [["La", "2a", 0, 0, 0], ["Pd", "2d", 0.5, 0, 0.5], ["Pd", "8l", 0, 0.1932, 0.3521], ["Ge", "4j", 0.5, 0, 0.254]], "relaxed_in": "r²SCAN", "starting_structure": "a calculated one from the Alexandria database"}, "ground_state": {"method": "r²SCAN", "program": "dft", "energy_above_hull_meV_per_atom": 29, "magnetic_order": "none"}, "notes_on_the_results": {"notes": ["The plasma frequency is 3.60 eV along a, 3.38 along b and 3.00 along c, with a root mean square of 3.34. On their own k-mesh, these sums have 0.36 states per eV and atom at the Fermi level.", "The resistivity times λ is 19.2 × 10⁻¹⁶ Ω m² along a, 20.4 along b and 25.2 along c, with a harmonic mean of 21.3."]}, "run_times": {"this_property": ["r²SCAN single point with band energies (8 atoms, 320 k-points, bands at 98 k-points): 26 s on 4 vCPUs (AMD EPYC).", "r²SCAN single point with band energies, 7 runs (8 atoms, 320 k-points): from 10 s (bands at 320 k-points) to 23 s (bands at 988 k-points) on 16 vCPUs (AMD EPYC), summing to 1.9 min.", "BoltzTraP2, band interpolation and Boltzmann transport, 4 runs (8 atoms, 5 bands): from 5 s (98 irreducible k-points) to 26 s (1,976 irreducible k-points) on 4 vCPUs (AMD EPYC), summing to 43 s.", "Together these used 36 vCPU-minutes."]}}